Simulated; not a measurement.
{"formula": "V5CoRu6", "space_group": "Cmmm", "property": "plasma frequency and Fermi velocity", "method": {"name": "r²SCAN", "program": "The DFT code and BoltzTraP2 26.3.1", "known_error": "In our tests on 28 metals, its plasma frequencies missed the measured ones by 13% in the median and were mostly too high, most of all in the magnets Fe and FeSn, at 1.7 and 2.6 times the measured."}, "notes": ["BoltzTraP2 interpolated the bands from 4048 irreducible k-points. The sums over the Fermi surface are at 300 K, without spin–orbit coupling. The plasma frequency is Drude's, unscreened. All electrons are taken to have one mean free path λ, which isn't calculated. Correlations that make electrons heavier are left out.", "These are the figures of the magnetic order that is given, and can change much with that order.", "The remaining notes are on the crystal's structure and ground state.", "r²SCAN puts the magnetic metals Cr, Fe and Co too low in energy beside many of their compounds, so one that has been made can seem unstable, most of all where that element is among its competing phases.", "r²SCAN can give a metal moments that are too large, or that the real one lacks, and can choose the wrong order."], "structure": {"cell": {"a": 4.227, "b": 12.644, "c": 5.96}, "sites": [["V", "2a", 0, 0, 0], ["V", "4i", 0, 0.3332, 0], ["V", "4j", 0, 0.3402, 0.5], ["Co", "2d", 0, 0, 0.5], ["Ru", "4l", 0, 0.5, 0.2469], ["Ru", "8n", 0, 0.1702, 0.2515]], "relaxed_in": "r²SCAN", "starting_structure": "a calculated one from the Alexandria database"}, "values": {"plasma_frequency_eV": 3.82, "rms_fermi_velocity_1e5_m_per_s": 3.22, "resistivity_times_mean_free_path_1e-16_ohm_m2": 12.0, "lowest_plasma_frequency_eV": 3.32, "highest_plasma_frequency_eV": 4.14, "resistivity_times_mean_free_path_along_best_axis_1e-16_ohm_m2": 10.2, "resistivity_times_mean_free_path_along_worst_axis_1e-16_ohm_m2": 16.6, "spin_polarisation_of_current_percent": -32}, "ground_state": {"method": "r²SCAN", "program": "dft", "energy_above_hull_meV_per_atom": 29, "magnetic_order": "ferrimagnetic"}, "notes_on_the_results": {"notes": ["The plasma frequency is 4.14 eV along a, 3.96 along c and 3.32 along b, with a root mean square of 3.82.", "The resistivity times λ is 10.2 × 10⁻¹⁶ Ω m² along a, 11.0 along c and 16.6 along b, with a harmonic mean of 12.0.", "The mean plasma frequency is 2.23 eV for the majority spin and 3.11 eV for the minority spin, which add in squares. In these sums the two spins have 0.13 and 0.59 states per eV and atom, with root-mean-square velocities of 4.38 and 2.89 × 10⁵ m/s. With one relaxation time, the current's spin polarisation is 32%, in favour of the minority spin."]}, "run_times": {"this_property": ["r²SCAN single point with band energies, 22 runs (12 atoms, 540 k-points, spin-polarised): from 26 s to 84 s (both of those: bands at 405 k-points) on 16 vCPUs, summing to 18 min.", "BoltzTraP2, band interpolation and Boltzmann transport, 4 runs (12 atoms, 23 bands): from 7 s (99 irreducible k-points) to 15 s (1,530 irreducible k-points) on 4 vCPUs (AMD EPYC), summing to 37 s.", "BoltzTraP2, band interpolation and Boltzmann transport (12 atoms, 23 bands, 4,048 irreducible k-points): 58 s on 32 vCPUs (AMD EPYC).", "Together these used 5.3 vCPU-hours."]}}